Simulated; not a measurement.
{"formula": "Y4AuInO", "space_group": "Cmcm", "property": "electric field gradients and quadrupole couplings", "method": {"name": "r²SCAN", "program": "dft", "known_error": "These runs use's own PAW data, which differ from the ground state's."}, "notes": ["The gradients are for atoms at rest. Vzz is the tensor's principal value of largest size. A coupling is the size of eQVzz/h, for the isotope's tabulated quadrupole moment Q (Stone, IAEA, INDC(NDS)-0833, 2021). A site's number counts its element's sites in the structure's order.", "Spin–orbit coupling is left out, which can move the gradients at and beside Au and In. In our tests it moved some heavy elements' by next to nothing, and Bi's in Bi₂Se₃ by over half."], "caution": "Some of these results are doubtful; see the notes after them.", "structure": {"cell": {"a": 6.633, "b": 15.203, "c": 6.645}, "sites": [["Y", "4c", 0, 0.0621, 0.25], ["Y", "4c", 0, 0.4179, 0.25], ["Y", "8d", 0.25, 0.25, 0], ["Au", "4c", 0, 0.8774, 0.25], ["In", "4c", 0, 0.6159, 0.25], ["O", "4c", 0, 0.2579, 0.25]], "relaxed_in": "r²SCAN", "starting_structure": "a calculated one from the Alexandria database"}, "values": {"sites": {"Y1": {"Vzz_1e21_V_per_m2": 4.92, "asymmetry": 0.3}, "Y2": {"Vzz_1e21_V_per_m2": 2.26, "asymmetry": 0.8}, "Y3": {"Vzz_1e21_V_per_m2": 4.95, "asymmetry": 0.21}, "Au": {"Vzz_1e21_V_per_m2": 47.5, "asymmetry": 0.05, "Vzz_axis": "along b (towards a neighbouring Y)", "isotope": "197Au", "quadrupole_coupling_size_MHz": 629, "highest_NQR_line_MHz": 314}, "In": {"Vzz_1e21_V_per_m2": 2.08, "asymmetry": 0.59, "isotope": "115In", "quadrupole_coupling_size_MHz": 38.8, "highest_NQR_line_MHz": 6.29}, "O": {"Vzz_1e21_V_per_m2": 2.63, "asymmetry": 0.08, "isotope": "17O", "quadrupole_coupling_size_MHz": 1.63, "highest_NQR_line_MHz": 0.488}}}, "ground_state": {"method": "r²SCAN", "program": "dft", "energy_above_hull_meV_per_atom": 83, "magnetic_order": "none"}, "notes_on_the_results": {"notes": ["By Löwdin's projections in the DFT code, Au's d orbitals hold 9.54 electrons, and dxy + dx²−y² − (dxz + dyz)/2 − dz² is +0.05, with z along the axis of Vzz. These counts move charge from anions to cations, so they compare only between sites with like neighbours, and to about 0.03 electron. A positive imbalance makes Vzz more positive, but uneven p orbitals, which aren't counted, often outweigh it.", "The gradient at Au is less sure than the known error says. Those of linear gold(I) were 11 to 38% too small, and those of square-planar gold(III) up to 1.9 mm/s off, most of all where the measured one is near zero.", "At Y1, Y2, Y3, In and O, a coarser mesh of k-points may change the gradient by up to a quarter, or by 0.04 × 10²¹ V/m² where it is small.", "Where the asymmetry is near 1, Vzz's sign and axis say little."]}, "run_times": {"this_property": ["r²SCAN single point with electric field gradients (14 atoms, 640 k-points): 2.3 min on 4 vCPUs (Intel Xeon).", "r²SCAN single point with electric field gradients on a coarser k-mesh as a check (14 atoms, 288 k-points): 82 s on 4 vCPUs (Intel Xeon).", "r²SCAN single point (14 atoms, 288 k-points): 19 s on 16 vCPUs (AMD EPYC).", "Together these used 20 vCPU-minutes."]}}